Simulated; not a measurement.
{"material": "amorphous SiO₂/largely crystalline HfO₂ with an oxide layer of 50% Li and 50% Sc", "family": "dipole layers between amorphous silica and largely crystalline hafnia", "design": {"dopant": "Sc", "codopant": "Li", "share": 50}, "added_cations_1e14_per_cm2": {"Li": 3.63, "Sc": 3.63}, "method": "Learned potentials made this structure. NEP89 quenched the two films, and PET-MAD relaxed them, and then, with every mass set to 25 u, melted the middle of the stack at 5000 K, held it at 3200 K for 4.5 ps, cooled it to 1400 K in 9 ps and then to 100 K, and relaxed it. r²SCAN at 500 eV (PAW, Γ point, dipole correction) then relaxed it for up to 12 steps, towards 0.12 eV/Å. Atoms tagged 0 stayed where the potentials put them, and those tagged 2 moved as one body. The undoped stacks' and crystalline oxides' values were calculated beforehand in the DFT code, with the same PAW files. A threshold shift is the vacuum step of a blank, which is the same stack with a layer of HfO₂, less this stack's.", "check_against_measurements": "This method missed its check: for six elements, differences between mean shifts were 0.32 V off, where 0.25 was allowed and predicting no change gives 0.44. That supports a large change's direction, and not its size. The other quantities are unchecked. No measured shift was compared for Li. Measured with Sc alone, in other stacks: −0.05 V for a whole film of its oxide, with fixed charge taken out (Adachi et al., ECS Transactions 11(4), 157, 2007).", "limits": "There is no silicon channel, gate metal or fixed charge, and the layer was put at the interface by hand. The potentials have no explicit long-range electrostatics. PET-MAD's energies favour large dipoles more than r²SCAN's do, so it probably exaggerates differences between layers. The slab's free faces can set its gap. The melt's height is fixed by an assumed volume for each oxide, which the added thickness mostly repeats.", "note": "This is one small glass. Its step scatters from glass to glass by 0.6 to 1.2 V, depending on the layer, so only the mean of many is a prediction. A state's shares are as the DFT code divides it among the atoms, and another division would give other shares.", "zero_of_the_shifts": "The blank only adds HfO₂ to HfO₂, which should shift nothing, yet its vacuum step lies 0.26 ± 0.05 V from that of the stack with no layer, for an unknown cause. So the zero of these shifts is unsure by about that much, and those from the blank were mostly more negative than the measured ones.", "threshold_shift_of_all_cells_V": {"mean": -0.654, "standard_error": 0.082, "cells": 128, "mean_from_the_stack_with_no_layer": -0.389}, "r2SCAN": {"vacuum_step_hafnia_less_silica_eV": -1.071, "slab_gap_eV": 4.346, "highest_filled_state_shares": {"O": 0.95, "Si": 0.0, "Hf": 0.04, "Sc": 0.0, "Li": 0.0}, "lowest_empty_state_shares": {"O": 0.25, "Si": 0.02, "Hf": 0.03, "Sc": 0.7, "Li": 0.0}, "threshold_shift_V": -0.61, "largest_force_left_eV_per_angstrom": 0.105, "dopants": {"Li": {"effective_coordination_number": 3.31, "oxygen_bond_angstrom": 2.009, "share_of_its_oxygens_on_Si": 0.57, "share_of_its_oxygens_on_Hf": 0.57}, "Sc": {"effective_coordination_number": 4.22, "oxygen_bond_angstrom": 2.027, "share_of_its_oxygens_on_Si": 0.5, "share_of_its_oxygens_on_Hf": 0.5}}, "Si_O_Si_bridges": 41, "oxygens_on_one_Si": 14, "O_O_bonds": 0}, "structure_from_the_learned_potentials": {"cell_angstrom": [10.5, 10.5, 28.0], "elements": "O O Si O O Si O Si Si O O O Si O O O O O O O O O O Si O O O O O Si Si O Si Si O O O O Si O O O O Si Si O Si Si Si O O Si Si O Si O O O Si O O O Si O Si O O Si O O O Si O O Hf O O O Hf O Hf O O O O O O Hf O O Hf O O O O O Hf O Hf O Hf O Hf O Hf Hf O Hf Hf Hf O Hf O O Hf O O Hf O Hf O Hf O O O O O O O O Hf Hf O Hf O O O O Hf O Hf O O O Sc O Li Sc O O O O Li Li Li Sc Sc O O O", "tags": "1011100100000111101111000110011001011110001000101000001011010010000110101212212112111221121111211222112222122221212121221122122111121112222112121111111111111111", "positions_angstrom": [[6.987, 6.302, 10.505], [4.267, 9.809, 8.681], [1.875, 10.06, 11.354], [8.572, 1.212, 16.096], [0.443, 0.106, 11.726], [1.011, 0.326, 6.634], [6.202, 9.382, 6.761], [5.405, 2.976, 15.825], [4.406, 6.244, 7.103], [1.91, 1.123, 5.532], [3.037, 5.492, 7.493], [6.726, 3.792, 5.073], [10.164, 8.204, 6.521], [1.135, 6.404, 9.818], [0.328, 5.979, 17.059], [7.248, 8.82, 14.267], [6.963, 1.316, 11.019], [7.624, 4.59, 7.491], [1.969, 8.968, 10.111], [5.837, 2.208, 17.223], [3.25, 5.751, 13.378], [2.84, 0.642, 10.432], [8.337, 10.475, 7.751], [10.288, 6.881, 9.063], [7.386, 8.302, 8.8], [1.982, 4.007, 9.283], [1.221, 1.078, 14.562], [5.408, 3.419, 7.355], [9.9, 5.67, 8.057], [4.216, 9.09, 12.95], [7.169, 5.222, 11.745], [10.489, 1.35, 7.339], [3.357, 1.663, 6.059], [1.989, 5.182, 10.417], [8.288, 2.269, 6.42], [1.396, 4.685, 11.863], [3.5, 5.703, 10.759], [5.187, 9.796, 17.259], [7.766, 7.714, 10.264], [9.252, 4.658, 5.569], [2.946, 2.609, 7.34], [0.332, 9.541, 5.908], [1.834, 3.995, 14.513], [2.288, 4.052, 7.668], [7.985, 3.82, 6.101], [8.599, 2.178, 9.055], [7.557, 2.621, 10.29], [4.647, 9.438, 7.14], [2.749, 10.049, 9.181], [0.233, 6.815, 5.886], [1.908, 10.267, 7.858], [6.268, 4.406, 8.344], [8.918, 1.454, 7.658], [4.84, 5.424, 5.737], [1.683, 5.171, 13.409], [10.433, 8.205, 8.135], [4.634, 7.64, 12.284], [6.315, 3.502, 9.654], [7.622, 9.087, 7.415], [9.314, 7.242, 10.272], [4.16, 0.255, 6.287], [5.475, 5.844, 8.311], [8.2, 2.221, 14.862], [4.175, 7.852, 6.893], [10.364, 5.351, 6.524], [8.543, 8.26, 6.362], [1.026, 4.237, 6.667], [4.287, 6.064, 12.134], [5.158, 10.219, 12.261], [4.233, 2.712, 5.143], [4.098, 2.079, 15.419], [5.255, 3.833, 5.758], [8.8, 6.868, 15.28], [6.702, 0.761, 22.867], [6.97, 2.556, 18.862], [6.706, 4.26, 22.876], [1.451, 0.759, 22.867], [7.24, 6.242, 17.536], [2.747, 9.501, 22.498], [2.929, 2.71, 17.581], [5.252, 5.794, 17.977], [9.473, 2.509, 21.108], [5.425, 0.805, 19.328], [0.464, 2.578, 16.985], [0.177, 9.198, 17.03], [9.144, 7.761, 22.919], [6.751, 6.007, 20.915], [1.552, 6.182, 18.718], [5.732, 4.216, 19.23], [6.747, 9.511, 20.91], [0.346, 7.512, 15.584], [0.129, 0.711, 19.04], [2.642, 10.362, 16.856], [2.729, 8.008, 18.181], [6.752, 2.517, 20.913], [10.201, 8.83, 14.107], [9.264, 0.099, 17.514], [1.499, 6.005, 20.915], [2.749, 2.505, 22.501], [6.703, 7.762, 22.868], [6.427, 9.52, 18.807], [0.612, 4.28, 19.191], [7.999, 9.507, 22.493], [4.219, 9.503, 21.108], [0.085, 0.759, 21.393], [8.0, 2.507, 22.497], [5.572, 7.723, 19.222], [8.0, 6.008, 22.5], [2.748, 6.003, 22.502], [0.084, 7.758, 21.394], [3.893, 7.755, 22.925], [4.083, 1.014, 17.745], [3.897, 4.253, 22.927], [0.489, 6.125, 13.923], [5.334, 7.755, 21.397], [0.414, 7.821, 19.346], [4.222, 6.005, 21.114], [2.071, 2.41, 15.608], [1.451, 7.755, 22.87], [0.088, 4.258, 21.398], [7.894, 0.667, 18.856], [1.558, 9.496, 18.685], [9.144, 0.755, 22.918], [9.471, 9.509, 21.102], [7.879, 9.031, 17.42], [3.892, 0.75, 22.92], [1.502, 2.515, 20.914], [2.662, 9.459, 12.61], [9.051, 3.581, 15.125], [2.7, 0.726, 19.212], [3.656, 8.638, 16.297], [5.338, 4.257, 21.401], [3.302, 5.489, 18.226], [1.414, 2.398, 18.811], [5.129, 4.52, 16.181], [4.224, 2.508, 21.114], [1.498, 9.506, 20.911], [9.147, 4.256, 22.921], [5.333, 0.755, 21.395], [6.615, 2.634, 14.782], [7.166, 7.661, 16.116], [1.455, 4.258, 22.875], [5.135, 7.165, 16.309], [9.472, 6.008, 21.111], [10.353, 0.236, 13.586], [8.423, 3.732, 18.351], [4.902, 0.94, 10.848], [7.076, 10.419, 12.536], [8.494, 1.24, 13.556], [5.604, 5.102, 12.268], [7.978, 3.816, 11.36], [8.069, 5.906, 12.867], [9.238, 5.14, 14.087], [7.888, 5.658, 19.261], [3.88, 5.818, 15.287], [8.613, 7.775, 13.368], [9.751, 4.199, 16.994], [7.722, 8.743, 11.535], [2.294, 7.424, 15.52], [4.336, 9.154, 14.526]]}, "structure_after_r2SCAN": {"cell_angstrom": [10.5, 10.5, 28.0], "elements": "O O Si O O Si O Si Si O O O Si O O O O O O O O O O Si O O O O O Si Si O Si Si O O O O Si O O O O Si Si O Si Si Si O O Si Si O Si O O O Si O O O Si O Si O O Si O O O Si O O Hf O O O Hf O Hf O O O O O O Hf O O Hf O O O O O Hf O Hf O Hf O Hf O Hf Hf O Hf Hf Hf O Hf O O Hf O O Hf O Hf O Hf O O O O O O O O Hf Hf O Hf O O O O Hf O Hf O O O Sc O Li Sc O O O O Li Li Li Sc Sc O O O", "tags": "1011100100000111101111000110011001011110001000101000001011010010000110101212212112111221121111211222112222122221212121221122122111121112222112121111111111111111", "positions_angstrom": [[7.008, 6.256, 10.466], [4.267, 9.809, 8.681], [1.904, 9.939, 11.341], [8.742, 1.032, 15.944], [0.45, -0.067, 11.69], [1.011, 0.326, 6.634], [6.202, 9.382, 6.761], [5.526, 2.815, 15.724], [4.406, 6.244, 7.103], [1.91, 1.123, 5.532], [3.037, 5.492, 7.493], [6.726, 3.792, 5.073], [10.164, 8.204, 6.521], [1.122, 6.374, 9.827], [0.456, 5.821, 16.968], [7.368, 8.783, 14.214], [6.939, 1.289, 10.999], [7.624, 4.59, 7.491], [2.017, 8.885, 10.066], [5.964, 2.046, 17.117], [3.297, 5.633, 13.316], [2.83, 0.578, 10.451], [8.337, 10.475, 7.751], [10.288, 6.881, 9.063], [7.386, 8.302, 8.8], [1.961, 3.974, 9.262], [1.379, 0.92, 14.441], [5.408, 3.419, 7.355], [9.9, 5.67, 8.057], [4.275, 8.977, 12.877], [7.187, 5.174, 11.708], [10.489, 1.35, 7.339], [3.357, 1.663, 6.059], [1.981, 5.139, 10.394], [8.288, 2.269, 6.42], [1.424, 4.578, 11.822], [3.503, 5.646, 10.696], [5.332, 9.61, 17.17], [7.761, 7.684, 10.248], [9.252, 4.658, 5.569], [2.946, 2.609, 7.34], [0.332, 9.541, 5.908], [1.914, 3.831, 14.437], [2.288, 4.052, 7.668], [7.985, 3.82, 6.101], [8.599, 2.178, 9.055], [7.545, 2.589, 10.282], [4.647, 9.438, 7.14], [2.75, 10.023, 9.175], [0.233, 6.815, 5.886], [1.908, 10.267, 7.858], [6.268, 4.406, 8.344], [8.918, 1.454, 7.658], [4.84, 5.424, 5.737], [1.744, 5.031, 13.365], [10.433, 8.205, 8.135], [4.682, 7.538, 12.194], [6.31, 3.487, 9.642], [7.622, 9.087, 7.415], [9.314, 7.229, 10.269], [4.16, 0.255, 6.287], [5.475, 5.844, 8.311], [8.323, 2.097, 14.767], [4.175, 7.852, 6.893], [10.364, 5.351, 6.524], [8.543, 8.26, 6.362], [1.026, 4.237, 6.667], [4.309, 5.97, 12.065], [5.193, 10.125, 12.197], [4.233, 2.712, 5.143], [4.23, 1.93, 15.284], [5.255, 3.833, 5.758], [8.896, 6.767, 15.188], [6.886, 0.585, 22.764], [7.106, 2.391, 18.757], [6.889, 4.085, 22.774], [1.634, 0.583, 22.765], [7.385, 6.076, 17.422], [2.93, 9.326, 22.396], [3.084, 2.533, 17.484], [5.4, 5.627, 17.874], [9.656, 2.333, 21.005], [5.587, 0.638, 19.226], [0.612, 2.392, 16.884], [0.312, 9.035, 16.936], [9.327, 7.585, 22.817], [6.934, 5.832, 20.813], [1.69, 6.012, 18.616], [5.894, 4.054, 19.12], [6.93, 9.335, 20.807], [0.455, 7.377, 15.514], [0.282, 0.535, 18.931], [2.781, 10.207, 16.751], [2.875, 7.851, 18.083], [6.935, 2.342, 20.811], [10.314, 8.707, 14.044], [9.408, -0.051, 17.406], [1.682, 5.829, 20.813], [2.932, 2.329, 22.398], [6.886, 7.586, 22.766], [6.588, 9.358, 18.71], [0.764, 4.106, 19.074], [8.182, 9.332, 22.391], [4.402, 9.328, 21.005], [0.268, 0.583, 21.291], [8.183, 2.331, 22.395], [5.742, 7.553, 19.11], [8.183, 5.832, 22.398], [2.931, 5.827, 22.4], [0.268, 7.582, 21.292], [4.076, 7.579, 22.823], [4.231, 0.831, 17.656], [4.08, 4.077, 22.825], [0.553, 5.979, 13.882], [5.516, 7.58, 21.295], [0.572, 7.654, 19.241], [4.405, 5.83, 21.012], [2.213, 2.236, 15.508], [1.634, 7.579, 22.768], [0.271, 4.082, 21.295], [8.046, 0.518, 18.732], [1.702, 9.328, 18.589], [9.327, 0.58, 22.816], [9.654, 9.333, 20.999], [8.038, 8.871, 17.336], [4.075, 0.574, 22.818], [1.685, 2.339, 20.812], [2.708, 9.321, 12.575], [9.155, 3.458, 15.06], [2.862, 0.551, 19.124], [3.779, 8.469, 16.21], [5.522, 4.082, 21.299], [3.448, 5.344, 18.13], [1.571, 2.223, 18.706], [5.249, 4.356, 16.081], [4.407, 2.332, 21.011], [1.681, 9.33, 20.809], [9.33, 4.08, 22.819], [5.516, 0.58, 21.293], [6.739, 2.48, 14.685], [7.273, 7.527, 16.033], [1.638, 4.082, 22.773], [5.251, 6.989, 16.198], [9.655, 5.832, 21.009], [10.426, 0.117, 13.561], [8.571, 3.54, 18.249], [4.921, 0.879, 10.83], [7.104, 10.358, 12.535], [8.607, 1.164, 13.434], [5.622, 5.011, 12.198], [8.003, 3.782, 11.329], [8.075, 5.856, 12.838], [9.261, 5.053, 14.046], [8.022, 5.456, 19.142], [4.005, 5.668, 15.217], [8.707, 7.71, 13.295], [9.914, 4.036, 16.916], [7.727, 8.7, 11.518], [2.402, 7.264, 15.445], [4.455, 9.007, 14.446]]}, "run_times": ["melt and quench of 2 cells with the learned potential PET-MAD, 64 runs (160 atoms): 2,253 to 5,041 s each on 4 vCPUs (AMD EPYC, Intel Xeon).", "r²SCAN relaxation, 128 runs (160 atoms): 98 to 742 s each on 16 vCPUs (AMD EPYC, Intel Xeon).", "HSE06 single point, 4 runs (160 atoms): 437 to 565 s each on 16 vCPUs (AMD EPYC)."]}